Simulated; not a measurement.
{"formula": "Hf3AlC", "space_group": "Cmcm", "property": "relaxed structure and formation energy", "method": {"name": "r²SCAN", "program": "dft", "known_error": "On alloys and other crystals with few anions or none in our tests, it missed measured formation enthalpies by 0.05 eV per atom and volumes by 1.5% on average. Its competing phases and elements may have used one too. Put on one zero, their energies agreed within 0.13 meV per atom in nine of ten, but about one magnetic run in fifty ended in another state."}, "notes": ["A learned potential took the relaxation's first steps, and DFT finished it. No distortion of lower symmetry was looked for, except any that an order of spins or orbitals brings, so the crystal may be unstable against one.", "The values with spin–orbit coupling rest on a further run, with no atom moved. All the others leave it out.", "The hull is built from a list of measured and predicted phases of these elements, in the same method. Most of those were relaxed by a learned potential and then loosely by DFT, which in a few left the potential's cell as it was.", "In our tests the cohesive energies of 22 transition metals missed by 0.4 eV per atom on average, and a compound carries its elements' errors in proportion.", "The states at the Fermi level are averaged over about 0.1 eV.", "A label such as Hf1 counts that element's sites, in the structure's order.", "The formation energy is relative to hcp Hf, fcc Al and graphite."], "values": {"formation_energy_eV_per_atom": -0.683, "energy_above_hull_meV_per_atom": 0, "cohesive_energy_eV_per_atom": 6.74, "band_gap_eV": 0.0, "states_at_fermi_level_per_eV_per_atom": 0.48, "unenhanced_sommerfeld_coefficient_mJ_per_K2_per_mol_of_atoms": 1.14, "density_g_per_cm3": 11.03, "volume_Å3_per_atom": 17.29, "magnetic_order": "none", "formation_energy_with_spin_orbit_eV_per_atom": -0.686, "band_gap_with_spin_orbit_eV": 0.0, "states_at_fermi_level_with_spin_orbit_per_eV_per_atom": 0.49, "dimensions_of_bonding": 3, "is_polar": false, "nearest_neighbours_Å": {"Hf–C": 2.26, "Hf–Al": 2.88}, "neighbours": {"Hf1": "2 C at 2.30 Å (156° apart), 3 Al (2 at 2.91 and 1 at 3.35 Å) and 10 Hf (4 at 3.19, 4 at 3.26 and 2 at 3.35 Å)", "Hf2": "2 C at 2.26 Å (95° apart), 3 Al (2 at 2.88 and 1 at 2.96 Å) and 9 Hf at 3.04 to 3.35 Å", "Al": "9 Hf (8 at 2.88 to 2.96 and 1 at 3.35 Å) and 2 Al at 3.35 Å", "C": "6 Hf (4 at 2.26 and 2 at 2.30 Å) [CHf₆ octahedron, angles 85 to 95°]"}, "lowest_mixture_of_other_formulas": [{"formula": "Hf3C2", "space_group": "Fddd", "share_of_atoms": 0.5, "formation_energy_eV_per_atom": -0.929, "structure_is_from": "Alexandria"}, {"formula": "Hf4Al3", "space_group": "P6/mmm", "share_of_atoms": 0.467, "formation_energy_eV_per_atom": -0.446, "structure_is_from": "the Materials Project"}, {"formula": "Hf", "share_of_atoms": 0.033}], "energy_above_that_mixture_meV_per_atom": -10}, "structure": {"cell": {"a": 3.349, "b": 11.468, "c": 9.006}, "sites": [["Hf", "4c", 0, 0.0415, 0.25], ["Hf", "8f", 0, 0.3712, 0.0404], ["Al", "4c", 0, 0.7494, 0.25], ["C", "4a", 0, 0, 0]], "relaxed_in": "r²SCAN", "before_relaxation": {"source": "a calculated one from the Alexandria database", "space_group": "Cmcm", "cell": {"a": 3.356, "b": 11.526, "c": 9.044}, "sites": [["Hf", "4c", 0, 0.0405, 0.25], ["Hf", "8f", 0, 0.3716, 0.0399], ["Al", "4c", 0, 0.7493, 0.25], ["C", "4a", 0, 0, 0]]}}, "notes_on_the_results": {"notes": ["Learned potentials relaxed some other structures of this formula and put them higher, and DFT didn't calculate them. The nearest is in space group Pm-3m, and is estimated to lie about 100 meV per atom higher.", "The relaxed crystal is itself among the listed phases, one from Alexandria.", "No lower state came from starting with parallel spins."]}, "run_times": {"relaxation_and_ground_state": ["The learned potential PET-MAD, first guess at the structure, which DFT may not use (10 atoms): 11 s on 4 vCPUs (Intel Xeon).", "r²SCAN single point, 5 runs (10 atoms): from 17 s (81 k-points, spin-polarised) to 41 s (180 k-points, spin-polarised, light settings) on 4 vCPUs, summing to 2.3 min.", "r²SCAN relaxation (10 atoms, 288 k-points, 6 steps): 19 s on 4 vCPUs (AMD EPYC 9R45).", "r²SCAN single point with band energies (10 atoms, 288 k-points, bands at 242 k-points): 28 s on 4 vCPUs (AMD EPYC 9R45).", "r²SCAN single point with density of states (10 atoms, 108 k-points, 864-point k-mesh for the density of states): 24 s on 4 vCPUs (AMD EPYC 9R45).", "r²SCAN+SOC single point with density of states (10 atoms, 108 k-points, 864-point k-mesh for the density of states): 3.7 min on 4 vCPUs (Intel Xeon Platinum 8259CL).", "Together these used 29 vCPU-minutes."]}}